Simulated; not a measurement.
{"formula": "CuInSeS", "space_group": "Cc", "property": "point defect", "of": {"defect": "In on Cu's site"}, "method": {"name": "HSE06 supercell at one k-point, with the atoms held where r²SCAN left them after a search in PBEsol, and corrected for its size", "program": "VASP 6.6.1, with our DFT code for the band gap and the permittivities, and pydefect 0.10.1 for the correction"}, "notes": ["Charges from +2 to −2 were calculated, in a supercell of 48 atoms whose images lie 10.6 Å apart. There, at one mean-value k-point, away from Γ, VASP relaxed 19 defect structures with PBEsol, and then, with r²SCAN, the best at each charge that the defect held. A relaxation stops, often at its first step in the second functional, once it is predicted to gain under 4 meV more in the first or 8 meV in the second, and that gain is counted. One that runs out of steps may have up to 50 meV left. The size correction (after Kumagai and Oba) uses a static permittivity of 11.5 to 12.0 by axis, from our DFT code's perturbation theory with r²SCAN. That functional gives this crystal a direct gap of only 0.25 eV, so the permittivity is a rough one, from a coarse k-mesh that avoids the points of high symmetry.", "A shallow level's depth isn't the hybrid's own, since the model takes its mass and permittivity from the study in r²SCAN.", "The remaining notes are on the crystal's structure and ground state.", "r²SCAN puts Cu's and Ag's filled d levels too high, so such a compound's gap is typically 0.6 to 1.1 eV too narrow, and can close."], "caution": "Some of these results are doubtful; see the notes after them.", "structure": {"cell": {"a": 8.006, "b": 8.007, "c": 6.958, "beta": 125.06}, "sites": [["Cu", "4a", 0, 0.1088, 0], ["In", "4a", 0.0193, 0.3709, 0.4992], ["Se", "4a", 0.3713, 0.1419, 0.2489], ["S", "4a", 0.401, 0.3873, 0.7497]], "relaxed_in": "r²SCAN", "starting_structure": "a calculated one from the Open Quantum Materials Database"}, "values": {"host_band_gap_eV": 1.0, "stable_charges": [2, 1, 0], "transition_levels": [{"charges": "+2/+1", "above_valence_band_eV": 0.96, "below_conduction_band_eV": 0.04, "kind": "shallow donor"}, {"charges": "+1/0", "above_valence_band_eV": 1.0, "below_conduction_band_eV": 0.0, "kind": "shallow donor"}]}, "ground_state": {"method": "r²SCAN", "program": "our DFT code", "energy_above_hull_meV_per_atom": 2, "magnetic_order": "none"}, "notes_on_the_results": {"notes": ["VASP then ran HSE06 on three of the defect's structures and on the perfect cell, with the atoms held. Those are the states that were stable in r²SCAN or might become so, and the hybrid hasn't tested any other charge. The valence-band top is the perfect cell's highest level, moved by r²SCAN's step from its k-point to the true top, and the gap of 1.0 eV is HSE06's by our DFT code.", "As the Fermi level rises through the gap, the defect's charge goes from +2 to +1, then 0. (+2/+1) is shallow: no deeper state of its electron was found, and a hydrogen-like model with a calculated band mass of 0.1 free-electron masses binds it by roughly 0.04 eV. (+1/0) is shallow: no deeper state of its electron was found, and a hydrogen-like model with a calculated band mass of 0.1 free-electron masses binds it by under 0.01 eV. No negative state was found to be stable in the gap.", "Counting from the valence-band top, the study from r²SCAN's energies, in the same gap, has (+2/+1) shallow, about 0.04 eV from the conduction-band bottom by a hydrogen-like model; (+1/0) shallow, under 0.01 eV from the conduction-band bottom by a hydrogen-like model.", "At a charge of +2, it has 2 S at 2.50 Å and 2 Se at 2.60 Å, where Cu had 2 S at 2.29 Å and 2 Se at 2.45 Å.", "With so narrow a gap in r²SCAN the bands are far from parabolic, so the band mass is rough, and so is a shallow level's depth. Only the nearest neighbours are listed, so longer bonds may be left out."], "on_the_method": {"known_error": "This sort of defect wasn't checked systematically, but donors' levels deeper than 0.1 eV were 0.3 eV from measured ones on average, and anion vacancies' 0.5 eV."}}, "run_times": {"this_property": ["Our DFT code, r²SCAN single point (8 atoms, 60 k-points): 11 s on 4 vCPUs (AMD EPYC).", "Our DFT code, HSE06 single point with band energies (8 atoms, 75 k-points, bands at 1 k-point): 77 s on 16 vCPUs (AMD EPYC).", "Our DFT code, r²SCAN single point with band energies (8 atoms, 5×5×5 k-mesh, bands at 4 k-points): 16 s on 4 vCPUs (AMD EPYC).", "Our DFT code, r²SCAN DFPT permittivity and Born charges with their ground state (8 atoms, 48 k-points): 2.9 min on 16 vCPUs (AMD EPYC).", "Our DFT code, r²SCAN DFPT Γ-point phonons with their ground state (8 atoms, 48 k-points): 13 min on 16 vCPUs (AMD EPYC).", "pydefect, finite-size charge corrections, 21 runs: 2 to 3 s each on 4 vCPUs, summing to 44 s.", "Its runs, timed or not, include those on the perfect crystal, and the semilocal search for the defect's structures."]}}